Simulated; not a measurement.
{"formula": "TiMoN2", "space_group": "Pmmn", "property": "band gap", "method": {"name": "HSE06, without phonons or spin–orbit coupling", "program": "dft", "known_error": "In our tests HSE06 closed several narrow gaps, of up to 0.3 eV, and an optical one of 0.75 eV. A zero can also be false where the real crystal has a lower symmetry."}, "notes": ["The calculation keeps the crystal's symmetry, so it could miss a gap that needs orbitals or charges to order, or atoms to pair."], "values": {"band_gap_eV": 0.0}, "structure": {"origin_choice": 2, "cell": {"a": 2.876, "b": 5.401, "c": 4.975}, "sites": [["Ti", "2a", 0.25, 0.25, 0.0799], ["Mo", "2b", 0.25, 0.75, 0.412], ["N", "4e", 0.25, 0.4997, 0.7498]], "relaxed_in": "r²SCAN", "starting_structure": "a calculated one from the Alexandria database"}, "ground_state": {"method": "r²SCAN", "program": "dft", "energy_above_hull_meV_per_atom": 51, "band_gap_eV": 0.0, "magnetic_order": "none"}, "notes_on_the_results": {"notes": ["The valence and conduction bands overlap, by at least 0.52 eV."]}, "run_times": {"this_property": ["HSE06 single point with band energies (8 atoms, 250 k-points, bands at 9 k-points): 58 s on 16 vCPUs (AMD EPYC).", "HSE06 single point (8 atoms, 250 k-points): 30 s on 16 vCPUs (AMD EPYC).", "Together these used 23 vCPU-minutes."]}}